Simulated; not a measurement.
{"formula": "C9H16ClNO5", "space_group": "P-1", "property": "effective masses", "method": {"name": "r²SCAN+rVV10 without spin–orbit coupling or phonons, as the bare bands' conductivity masses, averaged over each edge's carriers at 300 K", "program": "The DFT code and BoltzTraP2 26.3.1"}, "notes": ["A carrier's mass is the harmonic mean over directions.", "The distance to the next band is the least at one k-point, among the states within 0.1 eV of the edge.", "Values are capped at 50 mₑ. A heavier mass is only rough, and the interpolation's noise can make it far too light.", "Coordinates of k are in the reciprocal axes of the conventional cell.", "The remaining notes are on the crystal's structure and ground state.", "In a crystal of molecules, the gap in r²SCAN+rVV10 was typically 35 to 45% narrower than by G₀W₀ in our tests."], "caution": "Some of these results are doubtful; see the notes after them.", "values": {"electron_mass_mₑ": 2.9, "electron_masses_by_direction_mₑ": {"at 10° from the normal to the bc plane": 1.3, "at 5° from b": 4.1, "normal to the ab plane": "over 50"}, "electron_density_of_states_mass_mₑ": 4.0, "effective_density_of_conduction_states_at_300_K_per_cm3": 2e+20, "conduction_bottom_at": "zone-boundary point k = (0.5, −0.5, 0.5)", "distance_to_the_next_conduction_band_eV": 0.1, "hole_mass_mₑ": 6.5, "hole_masses_by_direction_mₑ": {"along a": 2.2, "at 9° from b": "over 50", "normal to the ab plane": "over 50"}, "hole_density_of_states_mass_mₑ": 8.7, "effective_density_of_valence_states_at_300_K_per_cm3": 6.4e+20, "valence_top_at": "zone-boundary point k = (0.5, −0.5, 0)", "distance_to_the_next_valence_band_eV": 0.0}, "structure": {"cell": {"a": 5.259, "b": 10.826, "c": 11.111, "alpha": 113.93, "beta": 94.22, "gamma": 99.14}, "sites": [["C", "2i", 0.0083, 0.1915, 0.1918], ["C", "2i", 0.1149, 0.3278, 0.0573], ["C", "2i", 0.1454, 0.2634, 0.3362], ["C", "2i", 0.159, 0.2233, 0.0943], ["C", "2i", 0.251, 0.3569, 0.9663], ["C", "2i", 0.3468, 0.1491, 0.0379], ["C", "2i", 0.3957, 0.2195, 0.3624], ["C", "2i", 0.4349, 0.2801, 0.9099], ["C", "2i", 0.4843, 0.1766, 0.9466], ["H", "2i", 0.0315, 0.6137, 0.9007], ["H", "2i", 0.0342, 0.2642, 0.6644], ["H", "2i", 0.0331, 0.9191, 0.8343], ["H", "2i", 0.0114, 0.2401, 0.3984], ["H", "2i", 0.0459, 0.4498, 0.3553], ["H", "2i", 0.1788, 0.777, 0.8098], ["H", "2i", 0.138, 0.0514, 0.6438], ["H", "2i", 0.1975, 0.7999, 0.2876], ["H", "2i", 0.1766, 0.926, 0.5131], ["H", "2i", 0.213, 0.4374, 0.9375], ["H", "2i", 0.2535, 0.4638, 0.4844], ["H", "2i", 0.3619, 0.448, 0.3435], ["H", "2i", 0.383, 0.0673, 0.0652], ["H", "2i", 0.3709, 0.8815, 0.098], ["H", "2i", 0.4666, 0.9418, 0.6572], ["H", "2i", 0.4973, 0.3641, 0.7884], ["O", "2i", 0.0661, 0.8245, 0.3456], ["O", "2i", 0.226, 0.9738, 0.6104], ["O", "2i", 0.3649, 0.0853, 0.3171], ["O", "2i", 0.402, 0.6971, 0.5781], ["O", "2i", 0.4287, 0.698, 0.1817], ["N", "2i", 0.2046, 0.4156, 0.3823], ["Cl", "2i", 0.2666, 0.4582, 0.691]], "relaxed_in": "r²SCAN+rVV10", "starting_structure": "a measured one from the Crystallography Open Database"}, "ground_state": {"method": "r²SCAN+rVV10", "program": "dft", "energy_above_hull_meV_per_atom": 124, "magnetic_order": "none"}, "notes_on_the_results": {"notes": ["The conduction band comes within 0.02 eV of its bottom at the zone-boundary point k = (0.5, −0.5, 0) too.", "Electrons, whose edge lies at the zone-boundary point k = (0.5, −0.5, 0.5): 1.30 mₑ at 10° from the normal to the bc plane, 4.07 at 5° from b and 380 normal to the ab plane, with a harmonic mean of 2.94. Their band comes within 0.02 eV of that edge at the zone-boundary point k = (0.5, −0.5, 0), where the gap counts as direct. Their density-of-states mass, with all bands and valleys, is 4.02 mₑ. At the edge's own wavevector, the next band lies 0.26 eV higher. Among the states within 0.1 eV of the edge, that vertical distance falls to about 0.10 eV.", "Holes, whose edge lies at the zone-boundary point k = (0.5, −0.5, 0): 2.25 mₑ along a, 56 at 9° from b and 320 normal to the ab plane, with a harmonic mean of 6.46. Their density-of-states mass, with all bands and valleys, is 8.71 mₑ. At the edge's own wavevector, the next band lies 0.04 eV lower. Among the states within 0.1 eV of the edge, that vertical distance falls to zero."], "on_the_method": {"known_error": "We have no test on crystals of molecules or on bands as narrow as its holes', whose masses depend strongly on the functional, and whose real carriers often hop as small polarons."}}, "run_times": {"this_property": ["r²SCAN+rVV10 single point with band energies, 5 runs (64 atoms, 16 k-points): from 18 s (bands at 267 k-points) to 47 s (bands at 320 k-points) on 16 vCPUs, summing to 2.2 min.", "BoltzTraP2, band interpolation and Boltzmann transport (64 atoms, 4 bands, 506 irreducible k-points): 7 s on 4 vCPUs (Intel Xeon).", "Together these used 36 vCPU-minutes."]}}